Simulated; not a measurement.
{"formula": "SrBi2O6", "space_group": "P-31m", "property": "point defect", "of": {"defect": "La on Sr's site"}, "method": {"name": "r²SCAN supercell at one k-point, searched from several starting structures in PBEsol, corrected for its size, and set against HSE06's band edges", "program": "VASP 6.6.1, with our DFT code for the band edges and the permittivity, and pydefect 0.10.1 for the correction", "known_error": "Twenty donors' levels were 0.15 eV from measured ones on average, but the seven deeper than 0.1 eV were 0.4 off and the worst 1.4; formation energies were 0.5 eV off for Schottky and Frenkel pairs, nearly all in halides, and a like calculation of neutral oxygen vacancies was 0.8 eV off."}, "notes": ["Charges from +1 to −1 were calculated, in a supercell of 54 atoms whose images lie 9.6 Å apart. There, at one mean-value k-point, away from Γ, VASP relaxed seven defect structures with PBEsol, and then, with r²SCAN, the best at each charge that the defect held. A relaxation stops, often at its first step in the second functional, once it is predicted to gain under 4 meV more in the first or 8 meV in the second, and that gain is counted. One that runs out of steps may have up to 50 meV left. The size correction (after Kumagai and Oba) uses a static permittivity of 7.7 to 12.4 by axis.", "Only the nearest neighbours are listed, so longer bonds may be left out. In such a compound of Bi, HSE06's gap may be too wide as well as too narrow, and the levels' depths err with it. The edges' error also passes into the formation energies of charged states, and of those with a shallow or localised carrier.", "The remaining notes are on the crystal's structure and ground state.", "The gap in r²SCAN is typically 20 to 30% too narrow, by our tests."], "caution": "Some of these results are doubtful; see the notes after them.", "values": {"host_band_gap_eV": 2.77, "stable_charges": [1, 0], "further_charges_may_be_stable": true, "transition_levels": [{"charges": "+1/0", "above_valence_band_eV": null, "below_conduction_band_eV": null}], "formation_energy_with_fermi_level_at_valence_band_top_eV": {"+1": -2.25, "0": null}, "formation_energy_with_fermi_level_in_mid_gap_eV": -0.87, "growth_for_these_energies": {"chemical_potentials_from_elements_at_0_K_eV": {"La": -9.74, "Sr": -7.01}, "in_equilibrium_with": ["the phases into which the crystal would decompose, in its place", "solid BiO₂ from the Materials Project", "solid Sr₂Bi₂O₇ (structure by analogy)", "solid LaBiO₄ from our own calculations"]}}, "structure": {"cell": {"a": 5.571, "c": 5.369}, "sites": [["Sr", "1a", 0, 0, 0], ["Bi", "2d", "1/3", "2/3", 0.5], ["O", "6k", 0.3706, 0, 0.2831]], "relaxed_in": "r²SCAN", "starting_structure": "a measured one from the Crystallography Open Database"}, "ground_state": {"method": "r²SCAN", "program": "our DFT code", "energy_above_hull_meV_per_atom": 21, "magnetic_order": "none"}, "notes_on_the_results": {"notes": ["Aligned by the mean electrostatic potential, HSE06's valence-band top lies 0.83 eV below r²SCAN's, and its conduction-band bottom 0.21 eV above r²SCAN's, whose gap is 1.73 eV with the supercell's settings. These values leave out spin–orbit coupling, which widens the ground state's gap by 0.04 eV. Unless it is said below, a deep level stays put while those edges move, so its depth changes by that edge's shift.", "The level (+1/0) isn't settled: at a charge of 0, the search for a trapped electron found only one that has at most a quarter of its orbital on any one atom, and whose depth this method can't give. It isn't known whether the defect can turn negative.", "At a charge of +1, it has 6 O at 2.49 Å, where Sr had 6 O at 2.56 Å.", "By these energies the crystal can't form from O₂ at 1000 K and 1 bar (−1.10 eV for O), so, of the growths that its competing phases allow, the one that needs the least of that gas is taken, whether or not it is the best. These energies put the crystal 20 meV per atom above its competing phases of other formulas, which is within the functional's error, so it is taken as level with them, which narrows the chemical potentials' range or fixes them.", "Where La has a partly filled d or f shell, its levels are less sure, since r²SCAN misplaces such a shell. At a charge of −1 the extra electrons spread widely from each of the search's usual starting structures that settled in PBEsol, whose conduction band lies too low. So three distorted starting structures were relaxed again at a k-point where that band lies 0.57 eV higher. None gave a settled structure with those electrons localised in the gap. A DX centre isn't ruled out.", "These further numbers aren't settled. At a charge of 0 the search for a trapped electron found one that is bound by 0.10 eV, but only 21% of it lies on its leading atom. The distortion that traps the electron costs 0.75 eV, so that its light would peak at 1.92 eV.", "These numbers aren't settled, and are only for information. With the Fermi level at the valence-band top, the formation energy came out at 0.47 eV or less at a charge of 0. A bound isn't a run's energy, but that of the next charge with a weakly bound carrier added.", "With the Fermi level less than 2.25 eV above the valence-band top its energy is below zero, so it would form until it had pushed the Fermi level back.", "The remaining notes are on the crystal's structure and ground state.", "Learned potentials relaxed some other structures of this formula and put them higher, and DFT didn't calculate them, so one may still be lower."]}, "run_times": {"this_property": ["Our DFT code, r²SCAN single point (9 atoms, 80 k-points): 3 s on 4 vCPUs (AMD EPYC 9R45).", "Our DFT code, HSE06 single point with band energies (9 atoms, 80 k-points, bands at 1 k-point): 21 s on 16 vCPUs (AMD EPYC).", "Our DFT code, r²SCAN single point with band energies (9 atoms, 150 k-points, bands at 4 k-points): 7 s on 4 vCPUs (AMD EPYC).", "Our DFT code, r²SCAN DFPT Γ-point phonons, permittivity and Born charges with their ground state (9 atoms, 5×5×5 k-mesh, further k-points of its own for the field's response): 19 s on 16 vCPUs (AMD EPYC).", "pydefect, finite-size charge corrections, 9 runs: 2 to 3 s each on 4 vCPUs, summing to 21 s.", "Its runs, timed or not, include those on the perfect crystal, and any on an element, but not those behind its hull of competing phases."]}}